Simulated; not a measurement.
{"formula": "Hf2FeAl", "space_group": "P4/mmm", "property": "Bader charges", "method": {"name": "r²SCAN, with Bader's analysis of the density", "program": "our DFT code", "known_error": "In our tests on over 100 crystals, our DFT code's and VASP's mean charges of an element differed by 0.01 e in the median, and by about 0.3 e at most, in perchlorates, where our DFT code's match a calculation with all the electrons."}, "notes": ["A Bader charge is not an oxidation state: in a salt it's usually smaller, and in an alloy it also counts how the atoms share the space.", "Our own script averages the atoms' charges, and gives any maximum of the density on a bond between two like atoms of a non-metal or metalloid to those atoms.", "Electrons between the atoms, as in an electride, count as an atom's unless the density has a maximum there.", "The values leave out spin–orbit coupling.", "The remaining notes are on the crystal's structure and ground state.", "r²SCAN puts the magnetic metals Cr, Fe and Co too low in energy beside many of their compounds, so one that has been made can seem unstable, most of all where that element is among its competing phases.", "r²SCAN can give a metal moments that are too large, or that the real one lacks, and can choose the wrong order."], "structure": {"cell": {"a": 3.255, "c": 6.547}, "sites": [["Hf", "2g", 0, 0, 0.229], ["Fe", "1c", 0.5, 0.5, 0], ["Al", "1d", 0.5, 0.5, 0.5]], "relaxed_in": "r²SCAN", "starting_structure": "a calculated one from the Alexandria database"}, "values": {"mean_charges_e": {"Hf": 1.03, "Fe": -1.2, "Al": -0.87}, "mean_basin_volumes_Å3": {"Hf": 15.9, "Fe": 17.5, "Al": 20.0}}, "ground_state": {"method": "r²SCAN", "program": "our DFT code", "energy_above_hull_meV_per_atom": 88, "magnetic_order": "antiferromagnetic"}, "run_times": {"this_property": ["Our DFT code, r²SCAN single point with Bader charges (8 atoms, 1,536 k-points, spin-polarised): 24 s on 16 vCPUs (Intel Xeon)."]}}